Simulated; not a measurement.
{"formula": "NbCoAl", "space_group": "P-62m", "property": "plasma frequency and Fermi velocity", "method": {"name": "r²SCAN", "program": "The DFT code and BoltzTraP2 26.3.1", "known_error": "In our tests on 28 metals, its plasma frequencies missed the measured ones by 13% in the median and were mostly too high, most of all in the magnets Fe and FeSn, at 1.7 and 2.6 times the measured."}, "notes": ["BoltzTraP2 interpolated the bands from 154 irreducible k-points. The sums over the Fermi surface are at 300 K, without spin–orbit coupling. The plasma frequency is Drude's, unscreened. All electrons are taken to have one mean free path λ, which isn't calculated. Correlations that make electrons heavier are left out.", "These are the figures of the magnetic order that is given, and can change much with that order.", "The remaining notes are on the crystal's structure and ground state.", "r²SCAN puts the magnetic metals Cr, Fe and Co too low in energy beside many of their compounds, so one that has been made can seem unstable, most of all where that element is among its competing phases.", "r²SCAN can give a metal moments that are too large, or that the real one lacks, and can choose the wrong order."], "caution": "Some of these results are doubtful; see the notes after them.", "values": {"plasma_frequency_eV": 1.21, "rms_fermi_velocity_1e5_m_per_s": 2.52, "resistivity_times_mean_free_path_1e-16_ohm_m2": 91.6, "lowest_plasma_frequency_eV": 1.08, "highest_plasma_frequency_eV": 1.27, "resistivity_times_mean_free_path_along_best_axis_1e-16_ohm_m2": 85.8, "resistivity_times_mean_free_path_along_worst_axis_1e-16_ohm_m2": 106, "spin_polarisation_of_current_percent": 17}, "structure": {"cell": {"a": 6.948, "c": 3.078}, "sites": [["Nb", "3f", 0.3924, 0, 0], ["Co", "1a", 0, 0, 0], ["Co", "2d", "1/3", "2/3", 0.5], ["Al", "3g", 0.733, 0, 0.5]], "relaxed_in": "r²SCAN", "starting_structure": "a calculated one from the Alexandria database"}, "ground_state": {"method": "r²SCAN", "program": "dft", "energy_above_hull_meV_per_atom": 106, "magnetic_order": "ferromagnetic"}, "notes_on_the_results": {"notes": ["The plasma frequency is 1.27 eV in the ab plane and 1.08 along c, with a root mean square of 1.21.", "The resistivity times λ is 85.8 × 10⁻¹⁶ Ω m² in the ab plane and 106 along c, with a harmonic mean of 91.6.", "The mean plasma frequency is 0.92 eV for the majority spin and 0.78 eV for the minority spin, which add in squares. In these sums the two spins have 0.08 and 0.05 states per eV and atom, with root-mean-square velocities of 2.48 and 2.58 × 10⁵ m/s. With one relaxation time, the current's spin polarisation is 17%, in favour of the majority spin.", "In this method it has few carriers, whose number rests on a slight overlap of the bands, so these figures are only rough."]}, "run_times": {"this_property": ["r²SCAN single point with band energies, 3 runs (9 atoms, 784 k-points, spin-polarised): from 24 s (bands at 64 k-points) to 41 s (bands at 320 k-points) on 16 vCPUs (Intel Xeon), summing to 90 s.", "BoltzTraP2, band interpolation and Boltzmann transport, 2 runs (9 atoms): 4 s (11 bands, 154 irreducible k-points) and 5 s (10 bands, 64 irreducible k-points) on 4 vCPUs (AMD EPYC).", "Together these used 25 vCPU-minutes."]}}